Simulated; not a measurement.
{"formula": "MgHfF6", "space_group": "Fm-3m", "property": "Seebeck coefficient against doping and temperature", "of": {"carriers": "holes"}, "method": {"name": "Boltzmann equation at a constant relaxation time, on r²SCAN's bands with spin–orbit coupling", "program": "The DFT code and BoltzTraP2 26.3.1", "known_error": "In our only tests with gaps over 1 eV in r²SCAN, on three oxides and TiCoSb, whose gaps reach 2.2 eV, it fell short of all 14 measured coefficients, typically by a third."}, "notes": ["BoltzTraP2 interpolated the bands from 48 k-points that symmetry leaves distinct, and misses further points near the edges by about 1 meV.", "Each mass is that of one parabolic band with as many holes and the same conductivity or Seebeck coefficient.", "While one sign of carrier conducts, the coefficient depends on how the relaxation time changes with energy, and not on its length. The second set of values has scattering in proportion to the density of states, which in doped crystals missed measurements by more, nearly always falling short, and sometimes had the wrong sign.", "Doping only moves the Fermi level in the static crystal's bands, which is crude at 10²¹ per cm³. Phonon drag and polarons are left out, and whether the crystal can be so doped or so heated isn't calculated.", "The remaining notes are on the crystal's structure and ground state.", "The gap of a halide in r²SCAN is typically 25 to 35% too narrow, by our tests."], "caution": "Some of these results are doubtful; see the notes after them.", "structure": {"cell": {"a": 7.952}, "sites": [["Mg", "4a", 0, 0, 0], ["Hf", "4b", 0.5, 0.5, 0.5], ["F", "24e", 0.2486, 0, 0]], "relaxed_in": "r²SCAN", "starting_structure": "a calculated one, made by putting other elements into a structure from the Materials Project or the Crystallography Open Database and relaxing it with the learned potential PET-OMat"}, "values": {"net_doping_per_cm3": [1e+18, 1e+19, 1e+20, 1e+21], "seebeck_coefficient_microvolt_per_K": {"300 K": [826, 628, 429, 232], "600 K": [875, 677, 478, 279], "900 K": [900, 702, 504, 305]}, "seebeck_coefficient_with_scattering_by_density_of_states_microvolt_per_K": {"300 K": [810, 611, 414, 224], "600 K": [868, 669, 471, 272], "900 K": [891, 692, 494, 294]}, "conductivity_over_relaxation_time_1e18_per_ohm_m_s": {"300 K": [0.0067, 0.067, 0.67, 6.7], "600 K": [0.0063, 0.063, 0.63, 6.3], "900 K": [0.0057, 0.057, 0.57, 5.6]}, "fermi_level_below_the_valence_band_top_eV": {"300 K": [-0.19, -0.13, -0.07, 0.0], "600 K": [-0.42, -0.3, -0.18, -0.05], "900 K": [-0.67, -0.49, -0.31, -0.12]}, "conductivity_mass_in_electron_masses": {"300 K": [4.2, 4.2, 4.2, 4.2], "600 K": [4.4, 4.4, 4.4, 4.5], "900 K": [4.9, 4.9, 4.9, 5.0]}, "seebeck_mass_in_electron_masses": {"300 K": [13, 13, 13, 13], "600 K": [9.6, 9.6, 9.6, 9.3], "900 K": [7.8, 7.8, 7.8, 7.6]}, "highest_power_factor_over_relaxation_time_1e10_W_per_m_K2_s": {"300 K": 36, "600 K": 49, "900 K": 52}, "doping_at_that_power_factor_per_cm3": {"300 K": 1e+21, "600 K": 1e+21, "900 K": 1e+21}, "seebeck_coefficient_at_that_power_factor_microvolt_per_K": {"300 K": 232, "600 K": 279, "900 K": 305}, "gap_of_these_bands_eV": 8.36}, "ground_state": {"method": "r²SCAN", "program": "dft", "energy_above_hull_meV_per_atom": 0, "magnetic_order": "none"}, "notes_on_the_results": {"notes": ["The bands have a gap of 8.36 eV, against a gap of 8.37 eV without spin–orbit coupling.", "Within 0.3 eV of their top, the valence bands have maxima at Γ (one valley, shared by 2 bands), at Γ (one valley, 0.03 eV lower) and at W (6 valleys, 0.28 eV lower). Valleys with a barrier of under 15 meV between them count as one.", "The highest power factor is sought among the dopings of 10¹⁷ to 10²¹ per cm³ that give the coefficient the carriers' own sign, and leave the Fermi level within 0.5 eV of the gap. At 300, 600 and 900 K it is still rising at one of those limits."]}, "run_times": {"this_property": ["r²SCAN+SOC single point with band energies, 2 runs (8 atoms, 4×4×4 k-mesh): 11 s (bands at 7 k-points) and 19 s (bands at 20 k-points) on 4 vCPUs (Intel Xeon).", "r²SCAN+SOC single point with band energies (8 atoms, 4×4×4 k-mesh, bands at 49 k-points): 9 s on 16 vCPUs (AMD EPYC).", "BoltzTraP2, band interpolation and Boltzmann transport (8 atoms, 13 bands, 48 irreducible k-points): 11 s on 4 vCPUs (Intel Xeon).", "BoltzTraP2, band interpolation and search for valleys (8 atoms, 13 bands, 48 irreducible k-points): 4 s on 4 vCPUs (Intel Xeon).", "Together these used 5.4 vCPU-minutes."]}}